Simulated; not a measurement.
{"formula": "CaAl2TiO6", "space_group": "C2/c", "property": "lattice thermal conductivity", "of": {"temperature_K": 300}, "method": {"name": "harmonic phonons by finite displacements in r²SCAN", "program": "Our DFT code for the forces and phonopy 4.13 for the interpolation, with our own scripts for the force constants and sums", "known_error": "In our tests of r²SCAN, 11 of 136 crystals with a measured structure had an imaginary mode, and in 7 crystals whose lowest mode was at 20i to 73i cm⁻¹, VASP's lay within 9 cm⁻¹ of it."}, "notes": ["Wavevectors q are in the reciprocal axes of the conventional cell. After ≡ comes the shortest equivalent one.", "The remaining notes are on the crystal's structure and ground state.", "In a wide-gap oxide of Ti, V, Nb, Ta, Mo or W, the gap in r²SCAN is typically 0 to 15% below the measured edge of absorption, by our tests."], "values": {"conductivity_W_per_m_K": null}, "structure": {"cell": {"a": 8.692, "b": 10.685, "c": 5.974, "beta": 115.89}, "sites": [["Ca", "4e", 0, 0.1068, 0.25], ["Al", "8f", 0.1294, 0.4266, 0.1718], ["Ti", "4e", 0, 0.8047, 0.25], ["O", "8f", 0.099, 0.267, 0.0576], ["O", "8f", 0.1193, 0.45, 0.4632], ["O", "8f", 0.1326, 0.0817, 0.6887]], "relaxed_in": "r²SCAN", "starting_structure": "a calculated one from the Alexandria database"}, "ground_state": {"method": "r²SCAN", "program": "our DFT code", "energy_above_hull_meV_per_atom": 93, "magnetic_order": "none"}, "notes_on_the_results": {"notes": ["No conductivity was calculated, since the Boltzmann equation needs every phonon to be real.", "There are imaginary modes at 2 of the 6 wavevectors that were calculated. The lowest calculated mode is 47i cm⁻¹ at the zone-boundary point q = (1, 0, 0) ≡ (0, 1, 0). It has 39% of its kinetic energy on O, 39% on Ca and 20% on Ti. Ca moves furthest. So the crystal would distort at 0 K, unless zero-point motion prevents it. Heat can make such a structure stable, which harmonic phonons can't show."]}, "run_times": {"this_property": ["Our DFT code, r²SCAN single point (20 atoms, 4×4×4 k-mesh): 21 s on 4 vCPUs (AMD EPYC).", "Our DFT code, r²SCAN single point, 141 runs: from 7 s (20 atoms, 4×4×4 k-mesh) to 24 s (40 atoms, 32 k-points) on 16 vCPUs (AMD EPYC), summing to 36 min.", "Our DFT code, r²SCAN DFPT permittivity and Born charges with their ground state (20 atoms, 36 k-points, further k-points of its own for the field's response): 11 s on 16 vCPUs (AMD EPYC).", "phonopy, phonon spectrum and thermal properties from given force constants (20 atoms): 7 s on 4 vCPUs (AMD EPYC).", "phonopy, phonon density of states from given force constants (20 atoms): 4 s on 4 vCPUs (AMD EPYC).", "Together these used 9.8 vCPU-hours."]}}